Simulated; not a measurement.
{"formula": "ZrPd3Zn2", "space_group": "P4/mmm", "property": "electric field gradients and quadrupole couplings", "method": {"name": "r²SCAN", "program": "our DFT code", "known_error": "In our tests on 74 crystals, none a known magnet or with a U, 83 quadrupole couplings lay typically 10% from the measured ones, but small ones can be far off, and in four salts with nearly degenerate d orbitals Fe's Mössbauer splittings were mostly 1.6 to 3 times too large."}, "notes": ["The gradients are for atoms at rest. Vzz is the tensor's principal value of largest size. A coupling is the size of eQVzz/h, for the isotope's tabulated quadrupole moment Q (Stone, IAEA, INDC(NDS)-0833, 2021). A site's number counts its element's sites in the structure's order.", "The gradients are those of the magnetic state, whose order, uneven filling of the orbitals or slight distortion can give a site a gradient or an asymmetry that the structure's symmetry forbids. Where it makes a site's atoms differ, the largest is given. An NQR line leaves out the hyperfine field of that order, which would split it."], "caution": "Some of these results are doubtful; see the notes after them.", "values": {"sites": {"Zr": {"Vzz_1e21_V_per_m2": -5.84, "asymmetry": 0.0, "isotope": "91Zr", "quadrupole_coupling_size_MHz": 24.9, "highest_NQR_line_MHz": 7.46}, "Pd1": {"Vzz_1e21_V_per_m2": -1.97, "asymmetry": 0.0, "isotope": "105Pd", "quadrupole_coupling_size_MHz": 31.4, "highest_NQR_line_MHz": 9.42}, "Pd2": {"Vzz_1e21_V_per_m2": -2.1, "asymmetry": 0.0, "isotope": "105Pd", "quadrupole_coupling_size_MHz": 33.5, "highest_NQR_line_MHz": 10.1}, "Zn": {"Vzz_1e21_V_per_m2": -0.23, "asymmetry": 0.0, "Vzz_axis": "along c", "isotope": "67Zn", "quadrupole_coupling_size_MHz": 0.676, "highest_NQR_line_MHz": 0.203}}}, "structure": {"cell": {"a": 2.998, "c": 10.225}, "sites": [["Zr", "1a", 0, 0, 0], ["Pd", "1d", 0.5, 0.5, 0.5], ["Pd", "2h", 0.5, 0.5, 0.195], ["Zn", "2g", 0, 0, 0.3464]], "relaxed_in": "r²SCAN", "starting_structure": "a calculated one from the Alexandria database"}, "ground_state": {"method": "r²SCAN", "program": "our DFT code", "energy_above_hull_meV_per_atom": 58, "magnetic_order": "antiferromagnetic", "kind_of_order_is_decided_in_this_method": false}, "notes_on_the_results": {"notes": ["At Zn, a coarser mesh of k-points changes the gradient by 18%.", "The gradient at Pd1 and Pd2 is what is left of large parts that cancel. In our repeats of gradients over 0.3 × 10²¹ V/m² that passed our other checks, our DFT code's and VASP's sizes differed by over a quarter at 3 of 36 sites of Pd and 12 of 55 of Pt.", "At Zr, Pd1 and Pd2, a coarser mesh of k-points may change the gradient by up to a quarter, or by 0.04 × 10²¹ V/m² where it is small.", "The remaining notes are on the crystal's structure and ground state.", "The magnetic order is undecided, since the lowest states are too close to rank with confidence. DFT often gives a metal weak moments that the real one lacks, so this one's may not be real."]}, "run_times": {"this_property": ["Our DFT code, r²SCAN single point with electric field gradients, 2 runs (12 atoms, spin-polarised): 27 s (576 k-points) and 56 s (968 k-points) on 16 vCPUs."]}}